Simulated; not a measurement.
{"title": "The resistivity that dilute B adds to Mo", "method": "Plane-wave PAW DFT in our DFT code, at 570 eV with a Fermi–Dirac smearing of 0.1 eV. In a small cell of 64 sites, r²SCAN relaxed each defect from one or more shaken starts with no symmetry, and the lowest end was searched for lower electronic and magnetic states in each functional but LAK, which is run without spin, and only where r²SCAN finds no moment. A moment that gains under 0.01 eV is dropped. That form, and up to two within 0.2 eV of it, were then relaxed with their symmetry held in a large cell of 216 sites at the crystal's own lattice, which chose between them. The resistivity is that of a lone defect in the infinite metal, to all orders in the large cell's self-consistent potential (on 3×3×3 k-points), and is averaged over its equivalent sites and orientations. One at.% is one defect for each 100 of the crystal's atoms. PBEsol, RPBE and LAK take the same structure, scaled to their own volume of the crystal. It's the cold, dilute limit, with no phonons, clusters or Kondo effect, and with no spin–orbit coupling unless that is named.", "our tests": "In our r²SCAN tests on about ten symmetric defects in six good metals, a denser mesh or a smearing of 0.04 eV changed the resistivity by at most 2%, and a cell of half the size by at most 4% (or 5% for one very weak scatterer). On 28 impurities' places, about twice as many fresh starts of the same kinds found nothing lower by more than about 0.01 eV, but other kinds of start often did. The functionals' spread is no bound on the error. Every guest between the sites also had a separate search, which began with it in a host atom's place. That found a lower form for about one in twelve, all in compounds, and their records give that form or tell of it. About half of all the guests between the sites also had a wider search in VASP, which led to a form lower than ours for about 4% of them, so some of the rest probably have one too. Where H, B, C, N, O, F, P, S, Cl or Ar stands for a host atom, it was also searched from farther off that site. That found a lower form or pair at about one site in five, as their records say. Other guests had that search only in a few roomy hosts. About 600 of the searched sites also had a wider search in VASP, which led to a still lower form or pair at about 4% of them, so some of the rest probably have one too.", "lab check": "This method passed its lab check on elemental metals. The main method differed from the measured residual resistivities of 67 solutes and vacancies, in 12 elemental metals, by 30% on average, where our limit for passing is 35%. The 6 vacancies were off by a factor of 1.6 on average (5 too high), and the 12 solutes in cobalt by a factor of 1.6 on average (11 too low). The worst was a magnetic solute, too low by a factor of 4.9 in r²SCAN, but within a quarter in three other functionals. The main method differed from 6 less certain values, among them Ru's only two, by a factor of 2.3 on average. We found no measurement for Rh, Ir or a compound.", "host": {"formula": "Mo", "structure": "bcc", "space group": "Im-3m (229)", "a, b and c in r²SCAN, Å": [3.151, 3.151, 3.151]}, "defects": [{"defect": "B between the sites", "the added resistivity in the dilute limit, in µΩ·cm per at.%, as a mean over directions": {"r²SCAN": 5.06, "PBEsol": 4.78, "RPBE": 4.99, "LAK": 5.58}, "the methods' range, as % of their mean": 16, "that resistivity from the small cell, in r²SCAN": {"relaxed": 5.15}, "the relaxed defect, in r²SCAN": {"nearest atoms' distances from it, Å (and those of their sites in the perfect crystal)": ["2 Mo at 1.99 (1.58)", "4 Mo at 2.20 (2.23)"], "largest move of a host atom, Å": 0.41, "swelling of the crystal at a fixed number of sites, Å³, from the stress": 10.1, "Bader charge, e": -1.1}, "search": {"starts": 3, "of which ended in this form": 3}}, {"defect": "B on the Mo site", "the added resistivity in the dilute limit, in µΩ·cm per at.%, as a mean over directions": {"r²SCAN": 6.65, "PBEsol": 6.01, "RPBE": 6.4, "LAK": 7.78}, "the methods' range, as % of their mean": 26, "that resistivity from the small cell, in r²SCAN": {"relaxed": 6.64, "with the host's atoms left on their sites": 6.56}, "the relaxed defect, in r²SCAN": {"nearest atoms' distances from it, Å (and those of their sites in the perfect crystal)": ["4 Mo at 2.46 (2.48)", "1 Mo at 2.63 (2.67)", "4 Mo at 3.01 (3.03)"], "largest move of a host atom, Å": 0.05, "distance from the site's middle, Å": 0.48, "swelling of the crystal at a fixed number of sites, Å³, from the stress": -6.6, "Bader charge, e": -0.77}, "search": {"starts": 4, "of which ended in this form": 4}}], "where it sits": {"about": "Each place's energy over the lowest one's, in eV, with any host atom that it replaces returned to the crystal. Vibrations are left out, and this doesn't say how much dissolves.", "between the sites": {"r²SCAN": 0.0, "PBEsol": 0.0, "RPBE": 0.0}, "on the Mo site": {"r²SCAN": 0.41, "PBEsol": 0.22, "RPBE": 0.44}}, "series": ["The resistivity of B between the sites in conductors for wiring", "The resistivity of foreign atoms between the sites of Mo", "The resistivity of B in place of an atom in conductors for wiring", "The resistivity of foreign atoms on the Mo site of Mo"], "structures, in r²SCAN": {"crystal": {"primitive vectors, Å": [[-1.5755, 1.5755, 1.5755], [1.5755, -1.5755, 1.5755], [1.5755, 1.5755, -1.5755]], "atoms, Å": ["Mo 0 0 0"], "supercell, in primitive vectors": [[6, 0, 0], [0, 6, 0], [0, 0, 6]]}, "B between the sites": {"place in the crystal, Å": [1.576, 1.576, 0.0], "nearest atoms, from there": ["B 0 0 0", "Mo 0 0 -1.988", "Mo 0 0 1.988", "Mo -1.557 -1.557 0", "Mo 1.557 -1.557 0", "Mo -1.557 1.557 0", "Mo 1.557 1.557 0", "Mo 0 -3.149 1.6", "Mo 3.149 0 -1.6", "Mo -3.149 0 -1.6", "Mo -3.149 0 1.6", "Mo 0 3.149 -1.6", "Mo 3.149 0 1.6", "Mo 0 3.149 1.6", "Mo 0 -3.149 -1.6", "Mo 1.614 1.614 -3.211", "Mo -1.614 1.614 -3.211", "Mo -1.614 -1.614 3.211", "Mo 1.614 -1.614 3.211", "Mo -1.614 1.614 3.211", "Mo 1.614 1.614 3.211", "Mo 1.614 -1.614 -3.211", "Mo -1.614 -1.614 -3.211"]}, "B on the Mo site": {"place in the crystal, Å": [0.0, 0.0, 0.0], "nearest atoms, from there": ["B 0 0.481 0", "Mo 1.559 1.568 -1.559", "Mo -1.559 1.568 -1.559", "Mo -1.559 1.568 1.559", "Mo 1.559 1.568 1.559", "Mo -1.563 -1.565 1.563", "Mo 1.563 -1.565 1.563", "Mo 1.563 -1.565 -1.563", "Mo -1.563 -1.565 -1.563", "Mo 3.099 -0.008 0", "Mo -3.099 -0.008 0", "Mo 0 -0.008 3.099", "Mo 0 -0.008 -3.099", "Mo 0 3.109 0", "Mo 0 -3.116 0", "Mo -3.146 0 3.146", "Mo 3.146 0 3.146", "Mo 3.146 0 -3.146", "Mo -3.146 0 -3.146", "Mo 0 -3.15 3.145", "Mo 0 -3.15 -3.145", "Mo 3.145 -3.15 0", "Mo -3.145 -3.15 0", "Mo 0 3.149 -3.149", "Mo 3.149 3.149 0", "Mo -3.149 3.149 0", "Mo 0 3.149 3.149"]}}, "run_times": ["r²SCAN relaxation of the perfect crystal in our DFT code (1 atoms): 5 s on 8 vCPUs (AMD EPYC).", "r²SCAN relaxations from several starts, without symmetry, in our DFT code, 2 runs (64 to 65 atoms): 787 to 876 s each on 16 vCPUs (AMD EPYC).", "r²SCAN search for lower electronic states in our DFT code, 2 runs (64 to 65 atoms): 813 to 1,614 s each on 16 vCPUs (AMD EPYC).", "PBEsol stresses of the perfect crystal, for its volume, in our DFT code (1 atoms): 10 s on 8 vCPUs (AMD EPYC).", "PBEsol search for lower electronic states in our DFT code, 2 runs (64 to 65 atoms): 308 to 507 s each on 16 vCPUs (AMD EPYC).", "RPBE stresses of the perfect crystal, for its volume, in our DFT code (1 atoms): 6 s on 8 vCPUs (AMD EPYC).", "RPBE search for lower electronic states in our DFT code, 2 runs (64 to 65 atoms): 234 to 497 s each on 16 vCPUs (AMD EPYC).", "r²SCAN relaxation in our DFT code, 2 runs (216 to 217 atoms): 241 to 853 s each on 16 vCPUs (AMD EPYC).", "r²SCAN residual resistivity in our DFT code, 5 runs (64 to 217 atoms): 87 to 685 s each on 16 vCPUs (AMD EPYC).", "PBEsol residual resistivity in our DFT code, 2 runs (216 to 217 atoms): 478 to 687 s each on 16 vCPUs (AMD EPYC).", "RPBE residual resistivity in our DFT code, 2 runs (216 to 217 atoms): 581 to 689 s each on 16 vCPUs (AMD EPYC).", "LAK stresses of the perfect crystal, for its volume, in our DFT code (1 atoms): 7 s on 8 vCPUs (AMD EPYC).", "LAK residual resistivity in our DFT code, 2 runs (216 to 217 atoms): 633 to 712 s each on 16 vCPUs (AMD EPYC).", "r²SCAN single point on the perfect supercell in our DFT code, 2 runs (64 to 216 atoms): 11 to 47 s each on 16 vCPUs (AMD EPYC).", "PBEsol single point on the perfect supercell in our DFT code (216 atoms): 40 s on 16 vCPUs (AMD EPYC).", "RPBE single point on the perfect supercell in our DFT code (216 atoms): 51 s on 16 vCPUs (AMD EPYC).", "r²SCAN stresses of the perfect crystal, for its volume, in our DFT code (1 atoms): 6 s on 8 vCPUs (AMD EPYC)."]}